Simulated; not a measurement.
{"formula": "KGdCuS3", "space_group": "Cmcm", "property": "magnetic ground state among collinear orders", "method": {"name": "r²SCAN", "program": "dft", "known_error": "On compounds whose moments are Gd's in our tests, it told rightly whether a magnet has a net moment or is an antiferromagnet in 74 of 88, and gave a net moment to 14 of the 68 antiferromagnets. Its competing phases and elements may have used any of our builds. Put on one zero, their energies agreed within 0.13 meV per atom in nine of ten, but about one magnetic run in fifty ended in another state."}, "notes": ["The moments are spins alone, and a site's is that within a sphere whose radius is about 0.4 of its atom's shortest bond.", "A label such as S1 counts that element's sites, in the structure's order.", "r²SCAN can give a metal moments that are too large, or that the real one lacks, and can choose the wrong order."], "caution": "Some of these results are doubtful; see the notes after them.", "structure": {"cell": {"a": 3.993, "b": 13.62, "c": 10.673}, "sites": [["K", "4c", 0, 0.2597, 0.25], ["Gd", "4a", 0, 0, 0], ["Cu", "4c", 0, 0.5428, 0.25], ["S", "4c", 0, 0.9505, 0.25], ["S", "8f", 0, 0.3718, 0.5667]], "relaxed_in": "r²SCAN", "starting_structure": "a calculated one from the Alexandria database"}, "values": {"magnetic_order": "antiferromagnetic", "kind_of_order_is_decided_in_this_method": true, "net_moment_μB_per_formula_unit": 0.0, "site_moments_μB": {"Gd": [6.95, -6.95], "Cu": [0.35, -0.35], "S1": [0.18, -0.18], "S2": [0.13, -0.13]}, "list_of_orders": [{"order": "the ground state's order (spins opposed in none of the Cu–Cu pairs at 3.99 Å, none at 5.46 Å, all at 7.10 Å, none of the Gd–Gd pairs at 5.34 Å and all of the Cu–Gd pairs at 3.38 Å)", "energy_meV_per_magnetic_atom": -3.6}, {"order": "Cu opposed to Gd (spins opposed in none of the Cu–Cu pairs at 3.99 Å, none at 5.46 Å, none at 7.10 Å, none of the Gd–Gd pairs at 5.34 Å and all of the Cu–Gd pairs at 3.38 Å)", "energy_meV_per_magnetic_atom": 0}, {"order": "spins opposed in none of the Cu–Cu pairs at 3.99 Å, all at 5.46 Å, none at 7.10 Å, none of the Gd–Gd pairs at 5.34 Å and half of the Cu–Gd pairs at 3.38 Å", "energy_meV_per_magnetic_atom": 33}, {"order": "spins opposed in all of the Cu–Cu pairs at 3.99 Å, all at 5.46 Å, half at 7.10 Å, none of the Gd–Gd pairs at 5.34 Å and half of the Cu–Gd pairs at 3.38 Å", "energy_meV_per_magnetic_atom": 41}]}, "ground_state": {"method": "r²SCAN", "program": "dft", "energy_above_hull_meV_per_atom": 74}, "notes_on_the_results": {"notes": ["By their coarse meshes of k-points, the list's energies can be several meV off.", "Spins are parallel out to 6.66 Å, and opposed in all of the Gd–Gd pairs at 7.10 Å and in none at 7.99 Å. The spins form alternating (010) layers, 6.8 Å apart.", "This is the lowest state found from 12 collinear starts. The list's distances and energies, per Gd, are from rougher runs with fewer k-points, on the structure relaxed from parallel spins. With the full k-points, and relaxed only where that promised a gain, this state lies 4.4 meV per Gd below the state that parallel spins led to. Relaxing this order promised next to no gain, so its structure is the one to which the parallel start relaxed. Some spins of a parallel start turned over by themselves, so there is no relaxed parallel state to compare with. The list leaves out further states, from +36 up."]}}